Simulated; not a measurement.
{"formula": "C5H8O3", "space_group": "C2/c", "property": "spin–orbit splittings at the band edges", "method": {"name": "r²SCAN with spin–orbit coupling", "program": "dft", "known_error": "In our tests on 11 semiconductors with no atom heavier than tellurium, r²SCAN's split-off energies were typically 5% under the measured ones (in Carrier and Wei, arXiv:cond-mat/0403409), while its gaps are usually too narrow, and its spin splittings have had only one test against measurement (Sakano et al., arXiv:1205.3005)."}, "notes": ["The bands, and so the gap, were made self-consistent with spin–orbit coupling, with no atom moved.", "The crystal has an inversion, which with time reversal keeps every level twofold, so no band's spins are split.", "Coordinates of k are in the reciprocal axes of the conventional cell.", "The remaining notes are on the crystal's structure and ground state.", "In a crystal of molecules, the gap in r²SCAN+rVV10 was typically 35 to 45% narrower than by G₀W₀ in our tests."], "structure": {"cell": {"a": 11.108, "b": 6.7, "c": 7.154, "beta": 100.94}, "sites": [["C", "4e", 0, 0.0509, 0.25], ["C", "8f", 0.0625, 0.2715, 0.8183], ["C", "8f", 0.1676, 0.351, 0.735], ["H", "8f", 0.0558, 0.3452, 0.9517], ["H", "8f", 0.155, 0.5112, 0.713], ["H", "8f", 0.1711, 0.2792, 0.599], ["H", "8f", 0.2546, 0.3282, 0.8326], ["O", "4e", 0, 0.231, 0.25], ["O", "8f", 0.0827, 0.0605, 0.8644]], "relaxed_in": "r²SCAN+rVV10", "starting_structure": "a measured one from the Crystallography Open Database"}, "values": {"r²SCAN_gap_without_the_coupling_eV": 6.74, "r²SCAN_gap_with_the_coupling_eV": 6.74, "valence_top_at": "zone-boundary point k = (1, 0, 0)", "conduction_bottom_at": "zone-boundary point k = (1, 0, 0)", "valence_spin_splitting_meV": 0, "valence_spin_splitting_coefficient_α_eV_Å": 0, "conduction_spin_splitting_meV": 0, "conduction_spin_splitting_coefficient_α_eV_Å": 0}, "ground_state": {"method": "r²SCAN+rVV10", "program": "dft", "energy_above_hull_meV_per_atom": 152, "magnetic_order": "none"}, "notes_on_the_results": {"notes": ["Without the coupling, neither edge is a threefold level that lies clear of the other bands, so no split-off energy is given.", "The remaining notes are on the crystal's structure and ground state.", "Its volume ends 6% smaller than in the measured structure from which it began. The calculation leaves out thermal and zero-point expansion.", "Another structure of this formula, a measured one (COD 2238479) in space group P2_1/c, made of separate C₅H₈O₃ molecules whose atoms are bonded differently, lies 18 meV per atom below the crystal."]}, "run_times": {"this_property": ["r²SCAN single point (32 atoms, 36 k-points): 7 s on 4 vCPUs (Intel Xeon).", "r²SCAN single point (32 atoms, 180 k-points): 5 s on 16 vCPUs (AMD EPYC).", "r²SCAN single point with band energies (32 atoms, 36 k-points, bands at 87 k-points): 11 s on 16 vCPUs (Intel Xeon).", "r²SCAN single point with band energies (32 atoms, 36 k-points, bands at 5 k-points): 9 s on 4 vCPUs (Intel Xeon).", "r²SCAN+SOC single point with band energies (32 atoms, 36 k-points, with a search for the band edges over many further k-points): 14 s on 16 vCPUs (Intel Xeon).", "Together these used 9.1 vCPU-minutes."]}}